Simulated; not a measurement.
{"formula": "Bi3AsS3", "space_group": "P2_1/m", "property": "lattice thermal conductivity", "of": {"temperature_K": 300}, "method": {"name": "harmonic phonons by finite displacements in r²SCAN+rVV10", "program": "Our DFT code for the forces and phonopy 4.13 for the interpolation, with our own scripts for the force constants and sums", "known_error": "In our tests of r²SCAN, 11 of 136 crystals with a measured structure had an imaginary mode, and in 7 crystals whose lowest mode was at 20i to 73i cm⁻¹, VASP's lay within 9 cm⁻¹ of it."}, "notes": ["The vibrations are calculated without spin–orbit coupling, which can shift them with such heavy atoms.", "The remaining notes are on the crystal's structure and ground state.", "Without spin–orbit coupling, the gap in r²SCAN+rVV10 of a compound of Pb, Bi or Po can be far wider than the real one, as it is in PbTe and Bi₂Te₃.", "With spin–orbit coupling a gap in r²SCAN+rVV10 is usually too narrow, so it needn't be nearer the real one than the gap without."], "caution": "The crystal's structure or ground state is in some doubt; see the notes after the results.", "structure": {"cell": {"a": 8.153, "b": 4.124, "c": 11.46, "beta": 100.09}, "sites": [["Bi", "2e", 0.093, 0.25, 0.3542], ["Bi", "2e", 0.6017, 0.25, 0.352], ["Bi", "2e", 0.7271, 0.25, 0.9003], ["As", "2e", 0.663, 0.25, 0.6447], ["S", "2e", 0.0447, 0.25, 0.1235], ["S", "2e", 0.1647, 0.25, 0.628], ["S", "2e", 0.5217, 0.25, 0.1249]], "relaxed_in": "r²SCAN+rVV10", "starting_structure": "a calculated one from the Alexandria database"}, "values": {"conductivity_W_per_m_K": null}, "ground_state": {"method": "r²SCAN+rVV10", "program": "our DFT code", "energy_above_hull_meV_per_atom": 66, "magnetic_order": "none"}, "notes_on_the_results": {"notes": ["No conductivity was calculated, since the Boltzmann equation needs every phonon to be real.", "There are imaginary modes at 2 of the 8 wavevectors that were calculated. The lowest calculated mode is 47i cm⁻¹ at Γ. It has 35% of its kinetic energy on S, 35% on Bi and 30% on As, and moves the atoms mostly along b. S moves furthest. So the crystal would distort at 0 K, unless zero-point motion prevents it. Heat can make such a structure stable, which harmonic phonons can't show.", "The remaining notes are on the crystal's structure and ground state.", "The crystal's relaxation moved far from the starting structure."]}, "run_times": {"this_property": ["Our DFT code, r²SCAN+rVV10 single point, 120 runs: from 20 s (14 atoms, 192 k-points) to 2.0 min (28 atoms, 96 k-points) on 16 vCPUs (AMD EPYC), summing to 2.3 h.", "Our DFT code, r²SCAN DFPT permittivity and Born charges with their ground state (14 atoms, 100 k-points, 384-point k-mesh for the density and further k-points of its own for the field's response): 3.4 min on 16 vCPUs (AMD EPYC).", "phonopy, phonon spectrum and thermal properties from given force constants (14 atoms): 4 s on 4 vCPUs (Intel Xeon).", "phonopy, phonon density of states from given force constants (14 atoms): 2 s on 4 vCPUs (Intel Xeon).", "Together these used 38 vCPU-hours."]}}